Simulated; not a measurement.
{"formula": "Hg3H2As2O8", "space_group": "C2/c", "property": "refractive index and optical absorption", "method": {"name": "r²SCAN+rVV10 by independent particles, moved to HSE06's gap, without excitons, local fields, phonons or spin–orbit coupling", "program": "dft", "known_error": "In our tests on 54 crystals with direct gaps over 1.2 eV, it missed the refractive index measured below the gap by 3% on average, while Abbe numbers were about a quarter too high, and absorption near the edge was often only half the measured."}, "notes": ["Local fields would lower the index and the absorption most for light polarised perpendicular to its chains. If p, d or f levels of Hg form a band edge, spin–orbit coupling mixes them, which can brighten a weak or forbidden transition, though not one that parity forbids, and can shrink the spread between polarisations.", "The onsets share the error of HSE06's gap. In our tests on 150 semiconductors to which it gave 1 to 4 eV, HSE06 missed the measured gap by 0.3 eV on average, and was up to about 1 eV too narrow in ionic ones.", "Coordinates of k are in the reciprocal axes of the conventional cell.", "The remaining notes are on the crystal's structure and ground state.", "The gap in r²SCAN+rVV10 is typically 20 to 30% too narrow, by our tests."], "values": {"refractive_index_at_long_wavelengths": 2.04, "electronic_permittivity": 4.17, "refractive_index_at_589_nm": 2.12, "refractive_index_at_589_nm_by_polarisation": {"along a": 1.98, "along b": 2.02, "perpendicular to the ab plane": 2.33}, "birefringence_at_long_wavelengths": 0.294, "birefringence_at_589_nm": 0.351, "abbe_number": 18, "onset_of_direct_absorption_at_1_per_μm_eV": 3.76, "onset_above_band_gap_eV": 0.28, "onset_of_direct_absorption_at_10_per_μm_eV": 3.91, "direct_absorption_at_589_nm_per_μm": 0, "efficiency_of_an_ideal_solar_cell_0.5_μm_thick_by_direct_absorption_percent": 0.4}, "structure": {"cell": {"a": 12.972, "b": 8.022, "c": 9.511, "beta": 126.44}, "sites": [["Hg", "4e", 0, 0.253, 0.25], ["Hg", "8f", 0.0698, 0.3505, 0.9162], ["H", "8f", 0.1476, 0.0389, 0.8282], ["As", "8f", 0.198, 0.0781, 0.6337], ["O", "8f", 0.1046, 0.0154, 0.6983], ["O", "8f", 0.1325, 0.2593, 0.5205], ["O", "8f", 0.1525, 0.3778, 0.1901], ["O", "8f", 0.1991, 0.0733, 0.0137]], "relaxed_in": "r²SCAN+rVV10", "starting_structure": "a calculated one from the Materials Project"}, "ground_state": {"method": "r²SCAN+rVV10", "program": "dft", "energy_above_hull_meV_per_atom": 4, "magnetic_order": "none"}, "notes_on_the_results": {"notes": ["Every transition is moved up by 0.78 eV, which makes the least direct gap 3.65 eV, as in HSE06. The band gap in HSE06 is 3.48 eV, and without phonons nothing is absorbed between the two.", "The transition across r²SCAN+rVV10's least direct gap, at the zone-boundary point k = (0.5, 0.5, −0.5), is forbidden or nearly so: its Kane energy 2|p|²/m is under 0.01 eV. The first transition at that point whose mean Kane energy is 1 eV or more lies 0.24 eV higher.", "Some polarisation reaches 1 per μm at 3.72 eV, and at 3.87 eV all of them do, a spread of 0.15 eV. The first polarisation lies along b and the last at 19° from a, 90° apart.", "Up to 11 eV, the mean ε₂, smoothed by 0.1 eV, has peaks of 3.4 at 4.2 eV and 3.5 at 6.3 eV."]}, "run_times": {"this_property": ["HSE06 single point with band energies (30 atoms, 3×3×3 k-mesh, bands at 6 k-points): 44 s on 16 vCPUs (AMD EPYC).", "r²SCAN+rVV10 single point with independent-particle optics (30 atoms, 45 k-points, 227 bands, k·p interpolation between the k-points): 34 s on 16 vCPUs (AMD EPYC).", "r²SCAN+rVV10 single point with independent-particle optics (30 atoms, 45 k-points, 1 k-point for the optics, 47 empty bands): 20 s on 16 vCPUs (AMD EPYC).", "Together these used 26 vCPU-minutes."]}}